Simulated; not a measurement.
{"step": "CH2CHCHC* → CHCHCHC* + H*", "face": "RhAl(110)", "about": "Part of a network of reactions for the thermal atomic layer deposition of RhAl on itself. The slab was cut from the crystal at rev-vdW-DF2's lattice (a = 2.990 Å), and is 6.4 Å thick, with its lowest 50% of atoms held and Al and Rh outermost. In rev-vdW-DF2 it had the lowest surface energy of 8 endings of 5 low-index faces that aren't polar, each in its smallest cell, at chemical potentials midway between those of the film's equilibria with its two neighbouring solids. In rev-vdW-DF2's tests of this slab with Cl, CO and an adatom, a finer k-mesh than the energies' moved an energy of adsorption by up to 0.04 eV (2.3%), a wider cell (where the site was the same) by 0.009 eV (0.5%), and more held layers by 0.06 eV (3.7%), where the percentages are of those energies' mean size.", "method": "Plane-wave PAW DFT in our DFT code. rev-vdW-DF2 made the structures and vibrations, from starts that learned potentials proposed, and r²SCAN+rVV10, optB88-vdW and RPBE are single points on those structures. optB88-vdW is close kin to rev-vdW-DF2, so their agreement shows little, and RPBE has no dispersion, so it binds large fragments too weakly. A star marks what is adsorbed. Each fragment is alone in its cell on a clean face, where a film that grows is crowded and rough. Energies are electronic, with no zero-point energy unless they say so. The slab is Al32Rh32, with its lowest 32 atoms held, in a cell of 1.01 nm² by 22.5 Å, with a dipole correction. Its k-mesh is 2×2 shifted for structures and 3×3 for energies, which are extrapolated from a Gaussian smearing of 0.2 eV. Each energy had a search for lower electronic states. rev-vdW-DF2's also tested for a magnet, and the other methods have spin only where it found one. Wavenumbers are with the slab held still, so by the reduced mass the stretch of a bond to one of its atoms is too low, by up to about half where that atom is much the lighter. Reactants and products are each at their lowest found, and apart, from runs that aren't among those timed here. Atoms count as bonded within 1.22 times the sum of their covalent radii plus 0.1 Å, and hollows of different stacking aren't told apart.", "search": "The learned potential PET-MAD began 18 scans and 40 guesses with the bonds half made, and refined the lowest, which it also tried at 24 other places. Another learned potential climbed from 32 copies of the lowest tops. DFT tried 4 of the lowest paths, and a lower one may exist. Moves between sites and conformers are taken to be faster than the step. One calculator jumped between all these structures, which is the likely cause of any warning on its trajectory's energy.", "known_errors": ["Against 15 barriers of small molecules on Ru, Rh, Ir and NiAl, derived from measurements (three are those of functionals that match molecular beams, one of them RPBE), the mean absolute error was 0.41 eV (46% of the mean size) in rev-vdW-DF2, 0.50 (55%) in r²SCAN+rVV10, 0.35 (39%) in optB88-vdW and 0.16 (18%) in RPBE. On average rev-vdW-DF2 put the 7 from the gas 0.56 eV (77%) too low, the 5 splittings on the surface 0.29 eV (31%) too low and the 3 recombinations 0.28 eV (22%) too high. In rev-vdW-DF2, 29 differences between them of over 0.2 eV (0.87 on average) were 58% off, and 86% had the right sign. So rev-vdW-DF2 missed our pass mark (0.2 eV and 25%, with differences under 50% off and 85% right in sign). RPBE met it. Trends between faces are barely tested. No measured case had a halogen, a precursor or a large ligand, or was on Mo or a silicide.", "A random 162 steps were searched again on PET-MAD alone, about three times as hard and from another seed. In rev-vdW-DF2 its top was over 0.1 eV lower (about 14% of a typical barrier) in 24, and that much higher in 11. Only 10 of the lower ones were converged saddles that lead to the products, and those were at most 0.5 eV lower.", "As a test of the program alone, VASP made r²SCAN+rVV10 single points on the same structures for 1099 steps of smaller fragments without spin. Its barriers differed from our DFT code's by a mean 0.004 eV (0.6% of their mean size), and by at most 0.03."], "outcome": "The top is a saddle that was converged on DFT's forces, with a negative curvature along its mode. DFT relaxations from its two sides gave the structures before and after it. Those could stop at 0.05 eV/Å, so either may be a shelf and no true minimum.", "top_above_the_reactants_eV": {"rev-vdW-DF2": 0.76, "r²SCAN+rVV10": 0.79, "optB88-vdW": 0.74, "RPBE": 0.72, "range": "0.07 eV, 9% of their mean size (0.05 eV without RPBE)"}, "reaction_energy_eV": {"rev-vdW-DF2": 0.03, "r²SCAN+rVV10": 0.0, "optB88-vdW": 0.07, "RPBE": 0.06, "range": "0.07 eV, of values near zero (0.07 eV without RPBE)", "signs": "too near zero to tell"}, "rates": {"about": "By transition-state theory, at kT/h over the highest in free energy of the top and the two sides, with no tunnelling, diffusion or count of equivalent paths. Where two fragments meet, a constant is per site, and is to be multiplied by both coverages. The adsorbate's atoms vibrate harmonically on a rigid slab, with imaginary modes and those under 50 cm⁻¹ raised to that, which understates the entropy of what is loosely bound.", "°C": [200, 300, 400], "forward": {"rev-vdW-DF2_zero_point_change_to_the_top_eV": -0.19, "rev-vdW-DF2_prefactor_over_the_top_at_300_°C_per_s": "1.4e+13", "log10_rate_constant_per_s": {"rev-vdW-DF2": [7.0, 8.1, 8.9], "r²SCAN+rVV10": [6.7, 7.9, 8.7], "optB88-vdW": [7.2, 8.3, 9.1], "RPBE": [7.5, 8.5, 9.3], "range": [0.8, 0.6, 0.6], "range_without_RPBE": [0.5, 0.4, 0.4]}}, "backward": {"rev-vdW-DF2_zero_point_change_to_the_top_eV": -0.03, "rev-vdW-DF2_prefactor_over_the_top_at_300_°C_per_s": "8.5e+12", "log10_rate_constant_per_s": {"rev-vdW-DF2": [5.4, 6.8, 7.7], "r²SCAN+rVV10": [4.8, 6.3, 7.3], "optB88-vdW": [6.0, 7.3, 8.1], "RPBE": [6.2, 7.4, 8.2], "range": [1.4, 1.1, 0.9], "range_without_RPBE": [1.2, 1.0, 0.8]}}}, "in_rev-vdW-DF2": {"apart": {"CH2CHCHC*": "C to 1 Al and 2 Rh; C to 1 Al; C to 1 Rh (×2)", "CHCHCHC*": "C to 1 Al and 2 Rh; C to 1 Al and 1 Rh", "H*": "H to 1 Al and 2 Rh"}, "along_the_path": {"before": {"eV_against_the_top_on_the_structures_mesh": -0.36, "parting_C6–H8_Å": 1.11, "bonded": "C to 2 Al and 2 Rh; C to 1 Rh"}, "top": {"eV_against_the_top_on_the_structures_mesh": 0.0, "parting_C6–H8_Å": 1.57, "bonded": "C to 2 Al and 2 Rh; C to 1 Rh; H to 2 Rh"}, "after": {"eV_against_the_top_on_the_structures_mesh": -0.21, "parting_C6–H8_Å": 2.57, "bonded": "C to 2 Al and 2 Rh; C to 1 Rh; H to 1 Al and 2 Rh"}}, "at_the_top": {"bonds_to_the_slab_Å": {"C1–Al(s)": [2.02, 2.04], "C1–Rh(s)": [2.3, 2.31], "C6–Rh(s)": [2.08], "H8–Rh(s)": [1.9, 1.94]}, "own_bonds_Å": {"C1–C2": 1.4, "C2–H3": 1.1, "C2–C4": 1.4, "C4–H5": 1.09, "C4–C6": 1.39, "C6–H7": 1.1}, "bader_charge_e": -1.36, "bader_charges_e": {"C1": -1.16, "C2": -0.0, "H3": 0.05, "C4": -0.0, "H5": 0.04, "C6": -0.23, "H7": 0.02, "H8": -0.07}, "work_function_eV": {"clean": 5.05, "with_it": 4.53}, "d_band_centre_of_the_bonded_atoms_when_clean_eV": -1.61, "largest_move_of_a_slab_atom_Å": 0.26, "wavenumbers_cm-1": "693i 107 138 227 326 345 428 490 510 592 734 750 784 891 947 1047 1114 1169 1261 1402 1436 3004 3038 3057", "structure_Å": "C1 0.00 0.00 1.07; C2 -0.25 0.03 2.45; H3 0.41 -0.51 3.14; C4 -1.37 0.71 2.93; H5 -1.57 0.78 4.00; C6 -2.26 1.27 2.02; H7 -3.15 1.78 2.42; H8 -2.91 0.15 1.13; Al(s) 0.90 1.42 -0.05; Al(s) -0.99 -1.37 -0.08; Rh(s) 1.59 -1.12 -0.15; Rh(s) -1.69 1.17 0.02; Rh(s) -3.53 -1.13 -0.13"}}, "run_times": ["a search for a fragment's poses with the learned potential PET-MAD (72 atoms): 451 s on 16 vCPUs (AMD EPYC).", "a search for a step's saddles with the learned potential PET-MAD (72 atoms): 383 s on 16 vCPUs (AMD EPYC).", "rev-vdW-DF2 search for a saddle and its ends in our DFT code, with the learned potential PET-MAD choosing the steps, 2 runs (72 atoms): 403 to 472 s each on 16 vCPUs (AMD EPYC, Intel Xeon).", "rev-vdW-DF2 relaxation of a slab in our DFT code (64 atoms): 21 s on 16 vCPUs (AMD EPYC).", "rev-vdW-DF2 single point on a slab in our DFT code, with a search for lower electronic states, 3 runs (64 to 72 atoms): 12 to 179 s each on 16 vCPUs (AMD EPYC).", "r²SCAN+rVV10 single point on a slab in our DFT code, with a search for lower electronic states, 2 runs (64 to 72 atoms): 55 to 78 s each on 16 vCPUs (AMD EPYC).", "optB88-vdW single point on a slab in our DFT code, with a search for lower electronic states, 2 runs (64 to 72 atoms): 19 to 30 s each on 16 vCPUs (AMD EPYC).", "RPBE single point on a slab in our DFT code, with a search for lower electronic states, 2 runs (64 to 72 atoms): 16 to 27 s each on 16 vCPUs (AMD EPYC).", "searches for saddles and their ends with a learned potential, and not DFT (72 atoms): 17 s on one shared H100.", "rev-vdW-DF2 force constants of an adsorbate by finite differences in our DFT code, 2 runs (72 atoms): 204 to 443 s each on 16 vCPUs (AMD EPYC, Intel Xeon)."]}